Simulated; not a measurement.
{"formula": "FePt3", "space_group": "Pm-3m", "property": "a calculation that gave no result", "of": "relaxed structure and ground state", "method": {"name": "PBE", "program": "VASP 6.6.1", "in_general": "The crystal is relaxed with density functional theory in VASP, a plane-wave PAW code, using PBE, a GGA functional, with spin. DFT starts from a learned potential's guess (PET-MAD or PET-OMat) where that lies near the starting structure, and from the starting structure too where the guess goes far. A few collinear magnetic orders are tried wherever a moment survives, and the relaxation keeps the starting symmetry unless such an order lowers it. All this is at 0 K, for perfectly ordered crystals, without zero-point energy, spin–orbit coupling, a Hubbard U or long-range dispersion forces. VASP gives the energies, forces and stresses, and our own optimiser moves the atoms and the cell, with the stress corrected for the finite cutoff."}, "notes": ["Its times may leave out other runs that it had begun."], "structure": {"relaxed_in": null, "starting_structure": "a measured one from the Crystallography Open Database", "before_relaxation": {"space_group": "Pm-3m", "cell": {"a": 3.864}, "sites": [["Fe", "1a", 0, 0, 0], ["Pt", "3c", 0, 0.5, 0.5]]}}, "notes_on_the_results": {"notes": ["The electrons settled in another state when the bands were calculated."]}, "run_times": {"this_calculation": ["VASP, PBE single point, 10 runs: from 10 s (4 atoms, 500 k-points, light settings) to 9.7 min (8 atoms, 384 k-points, spin-polarised) on 16 vCPUs, summing to 20 min.", "The learned potential PET-OMat, finite-difference Hessian to precondition DFT's relaxation, 4 runs: from 11 s (4 atoms) to 15 s (8 atoms) on 4 vCPUs (AMD EPYC), summing to 49 s.", "VASP, PBE relaxation, 4 runs (spin-polarised): from 62 s (4 atoms, 2,048 k-points, 2 steps) to 18 min (8 atoms, 384 k-points, 5 steps) on 16 vCPUs, summing to 33 min.", "VASP, PBE single point with band energies, 2 runs (8 atoms, 384 k-points, bands at 121 k-points, spin-polarised): 4.7 to 4.8 min each on 16 vCPUs.", "Together these used 17 vCPU-hours."]}}